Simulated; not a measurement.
{"formula": "Ni21Ge2B6", "space_group": "Fm-3m", "property": "vacancy", "of": {"defect": "Ge vacancy", "charge": 0}, "method": {"name": "r²SCAN supercell, relaxed in a fixed cell", "program": "dft", "known_error": "In 25 pure metals the vacancy's energy was 0.3 eV from the measured one on average and up to 1.1 eV off; no alloy or metallic compound was checked, and of magnetic compounds only two oxides, whose O vacancies were 0.3 and 0.9 eV too high."}, "notes": ["It is in a ferromagnetic supercell of 116 atoms that repeats every 10.4 Å.", "In the compound the chemical potential of Ge is at most its element's, and wherever it is lower, the vacancy costs less by as much.", "The remaining notes are on the crystal's structure and ground state.", "r²SCAN can give a metal moments that are too large, or that the real one lacks, and can choose the wrong order."], "values": {"formation_energy_with_its_atom_put_in_its_element_eV": 2.29, "the_same_with_no_atom_moved_eV": 2.36, "element_as": "Ge (space group Fd-3m)", "change_of_net_moment_muB": 1.1}, "structure": {"cell": {"a": 10.373}, "sites": [["Ni", "4a", 0, 0, 0], ["Ni", "32f", 0.3809, 0.3809, 0.3809], ["Ni", "48h", 0, 0.1683, 0.1683], ["Ge", "8c", 0.25, 0.25, 0.25], ["B", "24e", 0.2736, 0, 0]], "relaxed_in": "r²SCAN", "starting_structure": "a calculated one from the Materials Project"}, "ground_state": {"method": "r²SCAN", "program": "dft", "energy_above_hull_meV_per_atom": 0, "magnetic_order": "ferromagnetic"}, "notes_on_the_results": {"notes": ["Relaxing moves the nearest atoms: 4 Ni by 0.06 Å inwards.", "A learned potential (PET-OMat) gave DFT its first guess, and found no other low minimum by pushing the atoms around this vacancy."]}, "run_times": {"this_property": ["Choice of a supercell: 1 s on 16 vCPUs (AMD EPYC).", "The learned potential PET-OMat, relaxations of a supercell with a vacancy (115 atoms, 1 defect position): 42 s on 16 vCPUs (AMD EPYC).", "r²SCAN relaxation in a fixed cell, 2 runs (3×3×3 k-mesh, spin-polarised, 4 steps): 85 s (115 atoms) and 90 s (116 atoms) on 16 vCPUs (AMD EPYC).", "r²SCAN single point, 3 runs (spin-polarised): from 26 s (29 atoms, 8×8×8 k-mesh) to 8.6 min (115 atoms, 128 k-points) on 16 vCPUs, summing to 10 min.", "r²SCAN single point (29 atoms, 108 k-points, spin-polarised): 58 s on 4 vCPUs (Intel Xeon).", "Together these used 3.7 vCPU-hours.", "Its runs, timed or not, include those on the perfect crystal, but not any shared ones behind its element's energy."]}}